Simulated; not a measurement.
{"formula": "KBa3US6", "space_group": "R-3c", "property": "magnetic ground state among collinear orders", "method": {"name": "r²SCAN+rVV10", "program": "dft", "known_error": "On compounds of Ce, Yb and the actinides in our tests, it told rightly whether a magnet has a net moment or is an antiferromagnet in 29 of 41, and gave moments to 30 of 43 that have no magnetic order. Its competing phases and elements may have used any of our builds. Put on one zero, their energies agreed within 0.13 meV per atom in nine of ten, but about one magnetic run in fifty ended in another state."}, "notes": ["The moments are spins alone, and a site's is that within a sphere whose radius is about 0.4 of its atom's shortest bond.", "The values with spin–orbit coupling rest on a further run, with no atom moved and the spins started along c. All the others leave it out. A small change in an actinide's spin doesn't show that the coupling matters little.", "A partly filled 5f shell has several states in r²SCAN, and a calculation can end in one that is up to 0.1 eV per atom above the lowest, with another gap and another ranking of the magnetic orders.", "The moments on uranium are the spins alone, without the orbital moment, which opposes the spin and is usually as large or larger. The real moments on uranium, and their order, may be quite different, or they may vanish.", "r²SCAN puts the filled 5f levels of uranium too high and the empty ones too low, so the real gap may be much wider than r²SCAN's.", "With spin–orbit coupling a gap in r²SCAN+rVV10 is usually too narrow, so it needn't be nearer the real one than the gap without."], "caution": "Some of these results are doubtful; see the notes after them.", "values": {"magnetic_order": "antiferromagnetic", "kind_of_order_is_decided_in_this_method": true, "net_moment_μB_per_formula_unit": 0.0, "site_moments_μB": {"U": [1.19, -1.19], "S": [0.04, -0.04]}, "with_spin_orbit": {"sizes_of_spin_moments_μB": {"U": 1.09}}, "without_it_on_the_same_k_points": {"sizes_of_spin_moments_μB": {"U": 1.19}}, "list_of_orders": [{"order": "spins opposed in 2/3 of the U–U pairs at 7.42 Å", "energy_meV_per_magnetic_atom": -1.5}, {"order": "the ground state's order (spins opposed in all of the U–U pairs at 7.42 Å)", "energy_meV_per_magnetic_atom": -1.4}, {"order": "spins opposed in 1/3 of the U–U pairs at 7.42 Å", "energy_meV_per_magnetic_atom": -1.1}, {"order": "spins opposed in half of the U–U pairs at 7.42 Å", "energy_meV_per_magnetic_atom": -1.0}, {"order": "parallel spins", "energy_meV_per_magnetic_atom": 0}]}, "structure": {"cell": {"a": 12.101, "c": 15.059}, "sites": [["K", "6a", 0, 0, 0.25], ["Ba", "18e", 0.368, 0, 0.25], ["U", "6b", 0, 0, 0], ["S", "36f", 0.0269, 0.1901, 0.4003]], "relaxed_in": "r²SCAN+rVV10", "starting_structure": "a guess, made by putting other elements into another crystal's structure, and relaxing or resizing it with learned potentials"}, "ground_state": {"method": "r²SCAN+rVV10", "program": "dft", "energy_above_hull_meV_per_atom": 0}, "notes_on_the_results": {"notes": ["By their coarse meshes of k-points, the list's energies can be several meV off.", "Spins are opposed in all of the U–U pairs at 7.42 Å and in all at 7.53 Å. The spins form alternating (101) layers, 4.3 Å apart. With its spins parallel, the net moment is 1.00 μB per formula unit, which counts the spin outside the spheres too. The spins lie 7.4 Å or more apart and hardly couple, so they would be paramagnetic at all but the lowest temperatures.", "This is the lowest state found from six collinear starts. The list's distances and energies, per U, are from rougher runs with fewer k-points, on the structure relaxed from parallel spins. With the full k-points, and relaxed only where that promised a gain, this state lies 1.4 meV per U below parallel spins. Relaxing this order promised next to no gain, so its structure is the one to which the parallel start relaxed. The order that is lowest in the list has no final run to set against this one, so the pattern of the opposed spins is in doubt. The list leaves out the state without moments, which lies at +655."]}}